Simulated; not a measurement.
{"formula": "MgHf2MnIr2Al2", "space_group": "P-4m2", "property": "orbital make-up of the electronic states", "method": {"name": "r²SCAN, with Löwdin's projections of the states", "program": "our DFT code", "known_error": "In our tests on 61 crystals, our DFT code and VASP agreed within 0.05 eV on a centre and 1 point on a share nine times in ten, but another choice of orbitals often changes a share by 10 to 60% of itself, and typically moves a centre by 0.1 eV, or by 0.3 for an early metal's d and 0.7 for a metal's p."}, "notes": ["Our DFT code projects the states on free atoms' orbitals, made orthogonal by Löwdin's method, and our own script averages over energy, so counts and shares are approximate.", "A shell's centre is the mean energy of the middle 80% of its filled states, over all its element's atoms, and its marks are the means around their 10% and 90% points. Its count includes its share of the bonds, so a formally empty shell has one too.", "Energies are from the Fermi level, and states are counted down to −12 eV, or −17 for Hf 5d and Al 3p. A shell may have gaps between its marks, so its centre is a mean and needn't be a level. Weight in a distant band can pull a mark far out, and the centre too.", "Densities of states are of both spins, and are converged to about 5%, except beside narrow peaks and in dips. Those at the Fermi level are averaged over about 0.1 eV, so beside a steep edge they take in its tail.", "The rest of the states lies in shells that aren't named, such as most elements' outer s, or in no orbital, as between the atoms. Most metals' empty p shells aren't projected on, so their neighbours' counts and shares take in part of that weight.", "These states are calculated without spin–orbit coupling, which would split Hf 5d and Ir 5d.", "The remaining notes are on the crystal's structure and ground state.", "r²SCAN can give a metal moments that are too large, or that the real one lacks, and can choose the wrong order."], "values": {"filled_shells": {"Hf 5d": {"electrons_per_atom": 3.4, "centre_eV": -3.0, "lower_mark_eV": -5.9, "upper_mark_eV": -0.8}, "Mn 3d": {"electrons_per_atom": 5.6, "centre_eV": -3.34, "lower_mark_eV": -4.9, "upper_mark_eV": -1.2}, "Ir 5d": {"electrons_per_atom": 8.0, "centre_eV": -3.49, "lower_mark_eV": -5.1, "upper_mark_eV": -2.0}, "Al 3p": {"electrons_per_atom": 2.7, "centre_eV": -3.62, "lower_mark_eV": -6.4, "upper_mark_eV": -1.0}}, "states_at_the_fermi_level_per_eV_per_atom": 0.17, "mean_states_per_eV_per_atom_in_ranges_from_the_fermi_level": {"−1.5 to 0 eV": 0.44, "−0.3 to 0 eV": 0.12, "0 to 0.3 eV": 0.27, "0 to 1.5 eV": 0.41}, "shares_at_the_fermi_level_percent": {"Mn 3d": 40, "Hf 5d": 28, "Ir 5d": 11, "Al 3p": 10, "the rest": 11}, "states_at_the_fermi_level_per_eV_per_atom_of_its_element": {"Hf 5d": 0.19, "Mn 3d": 0.54, "Ir 5d": 0.077, "Al 3p": 0.066}}, "structure": {"cell": {"a": 4.507, "c": 6.335}, "sites": [["Mg", "1a", 0, 0, 0], ["Hf", "2g", 0, 0.5, 0.2548], ["Mn", "1c", 0.5, 0.5, 0.5], ["Ir", "1b", 0.5, 0.5, 0], ["Ir", "1d", 0, 0, 0.5], ["Al", "2g", 0, 0.5, 0.7442]], "relaxed_in": "r²SCAN", "starting_structure": "a calculated one from the Open Quantum Materials Database"}, "ground_state": {"method": "r²SCAN", "program": "our DFT code", "energy_above_hull_meV_per_atom": 60, "magnetic_order": "antiferromagnetic"}, "notes_on_the_results": {"notes": ["Within 1.5 eV of the Fermi level the density of states, per eV and atom and averaged over about 0.1 eV, is highest (0.75) at −1.10 eV. It stays above half of that from −1.98 to −0.73 eV, which reaches beyond those 1.5 eV. Within 1.5 eV of the Fermi level it is lowest (0.12) at −0.15 eV."]}, "run_times": {"this_property": ["Our DFT code, r²SCAN single point with density of states (16 atoms, 6×6×6 k-mesh, 11×11×11 k-mesh for the density of states, spin-polarised): 1.9 min on 16 vCPUs (Intel Xeon)."]}}